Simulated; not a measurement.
{"formula": "Hf5Al3N", "space_group": "P6_3/mcm", "property": "dilute substitutional solute", "of": {"solute": "Si"}, "method": {"name": "r²SCAN supercell, relaxed in a fixed cell and corrected for its strain", "program": "dft", "known_error": "In pure non-magnetic metals, plain r²SCAN missed 22 measured heats of solution by 0.13 eV on average and up to 0.5, 32 changes of volume by 0.6 Å³ and up to 3.8, with transition metals' the worst, and 18 bindings with a vacancy by 0.07 eV and up to 0.2, and all three heats at saturation were 0.3 to 0.7 eV too high; no compound was checked."}, "notes": ["One atom of Si took the place of one of Al or N or Hf in a supercell of 54 atoms that repeats every 9.8 Å, and the atoms were relaxed in the fixed cell. Each of four unlike sites was calculated.", "An element's sites are numbered in the order in which the structure lists them.", "The values leave out spin–orbit coupling."], "caution": "Some of these results are doubtful; see the notes after them.", "values": {"replaces": "Al", "heat_of_solution_from_its_element_eV": -1.72, "chemical_potential_of_the_replaced_atom_for_that_heat_from_its_element_eV": -0.67, "heat_of_solution_at_saturation_eV": 0.09, "change_of_volume_Å3_per_solute_atom": -4.5}, "structure": {"cell": {"a": 8.053, "c": 5.651}, "sites": [["Hf", "4d", "1/3", "2/3", 0], ["Hf", "6g", 0.225, 0, 0.25], ["Al", "6g", 0.5962, 0, 0.25], ["N", "2b", 0, 0, 0]], "relaxed_in": "r²SCAN", "starting_structure": "a calculated one from the Materials Project"}, "ground_state": {"method": "r²SCAN", "program": "dft", "energy_above_hull_meV_per_atom": 50, "magnetic_order": "none"}, "notes_on_the_results": {"notes": ["Its heat of solution on Al is −1.72 eV, counted from Si (space group Fd-3m), so dissolving it gives off heat. By these energies the host lies above a mixture of other phases, and so can't grow in equilibrium. The conditions that those would set stand in for its growth, with a chemical potential, counted from the element at 0 K, of −0.67 eV for Al. The heat would be −0.19 eV on N, 0.07 eV on Hf1 and 2.75 eV on Hf2. At saturation the heat on Al is 0.09 eV, with chemical potentials, counted from the elements at 0 K, of −1.81 eV for Si and −0.67 eV for Al, in equilibrium with solid Hf₆Al₇ from Alexandria, solid Hf₄Al₃ from the Materials Project and solid Hf₂Si from the Materials Project. That heat depends on how stable solid Hf₆Al₇ really is, for which only a predicted structure was used. The higher the heat at saturation, the less dissolves. The host lies 50 meV per atom above its competing phases of other formulas, and is taken as level with them for the chemical potentials, which is a convention: setting them by the host and some of those phases could move a heat by many times that much.", "With the Si on Al, relaxing moves the nearest atoms: 9 Hf by between 0.17 Å inwards and 0.02 Å outwards; 2 Al by between 0.06 Å inwards and 0.20 Å outwards. The Si ends 0.17 Å off the site, and as nearest neighbours has 9 Hf at 2.75 to 3.27 Å, 2 Al at 3.03 to 3.59 Å and 2 N at 3.44 to 3.57 Å. By the cell's stress and the host's bulk modulus, each atom of Si would shrink the crystal by 4.5 Å³, or 25% of a mean atom's volume. This state has no moments, and no run started with one on the solute.", "On N the Si would change the volume by +16.9 Å³, and has 6 Hf at 2.53 to 2.57 Å and 2 N at 3.01 Å. On Hf1 it would change the volume by −9.1 Å³, and has 2 Hf at 2.69 Å and 6 Al at 2.79 Å. On Hf2 it would change the volume by +0.4 Å³, ends 0.88 Å off the site, and has 4 Al at 2.43 to 2.88 Å.", "No site between the atoms was calculated. Each cell was relaxed again after the Si had been pushed 0.3 Å off its place, so that no symmetry could hold it. That lowered the cell's energy by 0.03 eV for the lone Si on N, and the results above are for that form. A lower form may still have been missed. Zero-point motion and the entropy of vibrations are left out."]}, "run_times": {"this_property": ["Choice of a supercell: 2 s on 16 vCPUs (AMD EPYC).", "r²SCAN single point (18 atoms, 525 k-points): 2.4 min on 16 vCPUs (AMD EPYC).", "r²SCAN single point, 10 runs: from 67 s to 8.0 min (both of those: 54 atoms, 175 k-points) on 16 vCPUs (AMD EPYC), summing to 40 min.", "r²SCAN relaxation in a fixed cell, 13 runs (54 atoms, 3×3×3 k-mesh): from 30 s (5 steps) to 2.9 min (6 steps) on 16 vCPUs (AMD EPYC), summing to 23 min.", "Together these used 18 vCPU-hours.", "Its runs, timed or not, include those on the perfect crystal, but not any shared ones behind its elements' energies and its competing phases."]}}